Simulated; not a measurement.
{"formula": "BaTe4O9", "space_group": "C2/c", "property": "Bader charges", "method": {"name": "r²SCAN, with Bader's analysis of the density", "program": "our DFT code", "known_error": "In our tests on over 100 crystals, our DFT code's and VASP's mean charges of an element differed by 0.01 e in the median, and by about 0.3 e at most, in perchlorates, where our DFT code's match a calculation with all the electrons."}, "notes": ["Sites are numbered by element in the order of the structure's list, and are given only where an element's atoms differ by 0.05 e or more.", "A Bader charge is not an oxidation state: in a salt it's usually smaller, and in an alloy it also counts how the atoms share the space.", "Our own script averages the atoms' charges, and gives any maximum of the density on a bond between two like atoms of a non-metal or metalloid to those atoms.", "The values leave out spin–orbit coupling.", "The remaining notes are on the crystal's structure and ground state.", "The gap in r²SCAN is typically 20 to 30% too narrow, by our tests."], "structure": {"cell": {"a": 19.693, "b": 4.55, "c": 23.294, "beta": 113.13}, "sites": [["Ba", "8f", 0.2089, 0.2174, 0.1596], ["Te", "8f", 0.0398, 0.323, 0.6528], ["Te", "8f", 0.0831, 0.348, 0.5086], ["Te", "8f", 0.1129, 0.1727, 0.2813], ["Te", "8f", 0.197, 0.0159, 0.4498], ["O", "8f", 0.0064, 0.4975, 0.0566], ["O", "8f", 0.0602, 0.2833, 0.1822], ["O", "8f", 0.0906, 0.2145, 0.746], ["O", "8f", 0.1128, 0.2611, 0.4349], ["O", "8f", 0.1261, 0.2633, 0.6412], ["O", "8f", 0.1361, 0.311, 0.0321], ["O", "8f", 0.1672, 0.0651, 0.8607], ["O", "8f", 0.203, 0.2355, 0.2763], ["O", "8f", 0.2383, 0.1782, 0.551]], "relaxed_in": "r²SCAN", "starting_structure": "a measured one from the Crystallography Open Database"}, "values": {"mean_charges_e": {"Ba": 1.69, "Te": 2.38, "O": -1.24}, "charges_of_unlike_sites_e": {"O1": -1.24, "O2": -1.25, "O3": -1.24, "O4": -1.22, "O5": -1.26, "O6": -1.23, "O7": -1.27, "O8": -1.26, "O9": -1.23}, "mean_basin_volumes_Å3": {"Ba": 24.7, "Te": 18.8, "O": 15.6}}, "ground_state": {"method": "r²SCAN", "program": "our DFT code", "energy_above_hull_meV_per_atom": 0, "magnetic_order": "none"}, "run_times": {"this_property": ["Our DFT code, r²SCAN single point with Bader charges (56 atoms, 48 k-points): 70 s on 16 vCPUs (AMD EPYC)."]}}